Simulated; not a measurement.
{"formula": "CaPd2As", "space_group": "Pnma", "property": "Bader charges", "method": {"name": "r²SCAN, with Bader's analysis of the density", "program": "our DFT code", "known_error": "In our tests on over 100 crystals, our DFT code's and VASP's mean charges of an element differed by 0.01 e in the median, and by about 0.3 e at most, in perchlorates, where our DFT code's match a calculation with all the electrons."}, "notes": ["A Bader charge is not an oxidation state: in a salt it's usually smaller, and in an alloy it also counts how the atoms share the space.", "Our own script averages the atoms' charges, and gives any maximum of the density on a bond between two like atoms of a non-metal or metalloid to those atoms.", "Electrons between the atoms, as in an electride, count as an atom's unless the density has a maximum there."], "structure": {"cell": {"a": 7.512, "b": 7.07, "c": 5.58}, "sites": [["Ca", "4c", 0.0245, 0.25, 0.1353], ["Pd", "8d", 0.1735, 0.0513, 0.591], ["As", "4c", 0.3721, 0.25, 0.8595]], "relaxed_in": "r²SCAN", "starting_structure": "a calculated one from the Alexandria database"}, "values": {"mean_charges_e": {"Ca": 1.41, "Pd": -0.48, "As": -0.44}, "mean_basin_volumes_Å3": {"Ca": 13.2, "Pd": 20.9, "As": 19.1}}, "ground_state": {"method": "r²SCAN", "program": "our DFT code", "energy_above_hull_meV_per_atom": 0, "magnetic_order": "none"}, "run_times": {"this_property": ["Our DFT code, r²SCAN single point with Bader charges (16 atoms, 300 k-points): 37 s on 16 vCPUs (Intel Xeon)."]}}